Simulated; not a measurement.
{"formula": "RbSrCdBr5", "space_group": "C2/c", "property": "spin–orbit splittings at the band edges", "method": {"name": "r²SCAN with spin–orbit coupling", "program": "dft", "known_error": "In our tests on 11 semiconductors with no atom heavier than tellurium, r²SCAN's split-off energies were typically 5% under the measured ones (in Carrier and Wei, arXiv:cond-mat/0403409), while its gaps are usually too narrow, and its spin splittings have had only one test against measurement (Sakano et al., arXiv:1205.3005)."}, "notes": ["The bands, and so the gap, were made self-consistent with spin–orbit coupling, with no atom moved.", "The crystal has an inversion, which with time reversal keeps every level twofold, so no band's spins are split.", "The remaining notes are on the crystal's structure and ground state.", "The gap of a halide in r²SCAN+rVV10 is typically 25 to 35% too narrow, by our tests."], "caution": "Some of these results are doubtful; see the notes after them.", "structure": {"cell": {"a": 9.601, "b": 13.049, "c": 10.466, "beta": 112.29}, "sites": [["Rb", "4e", 0, 0.3541, 0.25], ["Sr", "4a", 0, 0, 0], ["Cd", "4e", 0, 0.6816, 0.25], ["Br", "4e", 0, 0.0994, 0.25], ["Br", "8f", 0.1302, 0.2099, 0.6191], ["Br", "8f", 0.1748, 0.4344, 0.9528]], "relaxed_in": "r²SCAN+rVV10", "starting_structure": "a calculated one from the Alexandria database"}, "values": {"r²SCAN_gap_without_the_coupling_eV": 3.96, "r²SCAN_gap_with_the_coupling_eV": 3.85, "valence_top_at": "Γ", "conduction_bottom_at": "Γ", "valence_spin_splitting_meV": 0, "valence_spin_splitting_coefficient_α_eV_Å": 0, "conduction_spin_splitting_meV": 0, "conduction_spin_splitting_coefficient_α_eV_Å": 0}, "ground_state": {"method": "r²SCAN+rVV10", "program": "dft", "energy_above_hull_meV_per_atom": 80, "magnetic_order": "none"}, "notes_on_the_results": {"notes": ["Without the coupling, the valence edge at Γ has three levels within 153 meV. With it, the second pair of levels there lies 124 meV lower than the first, and the third 201 meV lower. The closest fit to one threefold level has a split-off energy of 97 meV. That doesn't count as a value, since without the coupling another level lies only 27 meV beyond them, and may be among those pairs.", "Without the coupling, the conduction edge isn't a threefold level that lies clear of the other bands, so it gets no split-off energy."]}, "run_times": {"this_property": ["r²SCAN single point (16 atoms, 18 k-points): 12 s on 4 vCPUs (Intel Xeon).", "r²SCAN single point (16 atoms, 84 k-points): 17 s on 16 vCPUs (Intel Xeon).", "r²SCAN single point with band energies (16 atoms, 18 k-points, bands at 58 k-points): 21 s on 16 vCPUs (Intel Xeon).", "r²SCAN single point with band energies (16 atoms, 18 k-points, bands at 5 k-points): 21 s on 4 vCPUs (Intel Xeon).", "r²SCAN+SOC single point with band energies (16 atoms, 18 k-points, with a search for the band edges over many further k-points): 17 s on 16 vCPUs (Intel Xeon).", "Together these used 17 vCPU-minutes."]}}